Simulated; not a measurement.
{"formula": "C4H8Cl3MnN", "space_group": "Cmc2_1", "property": "band gap and magnetic moments under pressure", "method": {"name": "r²SCAN+rVV10, from cells of slightly less and more volume with the shape and atoms relaxed, at 0 K", "program": "dft", "known_error": "In our tests of r²SCAN on nine mostly stiff crystals without moments, the gap's dE/d ln V was on average 1.0 eV from the measured one and its dE/dP 7 meV per GPa, though a soft crystal's error per GPa can be many times that, and those tests say nothing of a magnet's slopes."}, "notes": ["Its molecules, chains or layers are only weakly bound to one another, so the modulus, and any slope per GPa, is rough.", "The remaining notes are on the crystal's structure and ground state.", "Without a U, the gap in r²SCAN+rVV10 of a compound with moments on an open d shell can be several times too narrow.", "r²SCAN+rVV10 can choose the wrong magnetic order, or give one to a crystal that really has none."], "caution": "Some of these results are doubtful; see the notes after them.", "structure": {"cell": {"a": 7.175, "b": 17.257, "c": 6.404}, "sites": [["N", "4a", 0, 0.1222, -0.0084], ["H", "4a", 0, 0.2449, 0.4052], ["H", "4a", 0, 0.3175, 0.0511], ["H", "8b", 0.1232, 0.1039, 0.2892], ["H", "8b", 0.1139, 0.0912, 0.9432], ["H", "8b", 0.1237, 0.2065, 0.7907], ["Mn", "4a", 0, 0.4981, 0.8763], ["C", "4a", 0, 0.1321, 0.2258], ["C", "4a", 0, 0.2015, 0.8894], ["C", "4a", 0, 0.2178, 0.2527], ["C", "4a", 0, 0.2553, 0.0715], ["Cl", "4a", 0, 0.3841, 0.6212], ["Cl", "8b", 0.2398, 0.4479, 0.1317]], "relaxed_in": "r²SCAN+rVV10", "starting_structure": "a measured one from the Crystallography Open Database"}, "values": {"gap_slope_with_pressure_meV_per_GPa": -130, "gap_slope_with_log_volume_eV": 2.29, "least_direct_gap_slope_with_log_volume_eV": 2.2, "log_moment_slope_with_log_volume": 0.04, "hydrostatic_bulk_modulus_GPa": 17.6}, "ground_state": {"method": "r²SCAN+rVV10", "program": "dft", "energy_above_hull_meV_per_atom": 133, "band_gap_eV": 3.54, "magnetic_order": "antiferromagnetic"}, "notes_on_the_results": {"notes": ["With 2% less and more volume (steps of 0.02 in ln V), and the shape and atoms relaxed, in the same magnetic order, the pressure changes by +0.38 and −0.33 GPa, which is a bulk modulus of 17.6 GPa. Each 1% of volume changes a by 0.58%, b by 0.29% and c by 0.13%.", "The r²SCAN+rVV10 gap changes by −47 meV when squeezed and by +45 meV when stretched, so dE/d ln V is 2.29 eV and dE/dP is −130.0 meV per GPa.", "The least direct gap changes by −45 meV when squeezed and by +42 meV when stretched, so its dE/d ln V is 2.20 eV and its dE/dP is −124.6 meV per GPa.", "The integral of the spin density's size, which is 0.28 μB per atom, changes by −0.08% when squeezed and by +0.07% when stretched, so d ln m/d ln V is 0.04.", "Its elastic constants didn't settle whether the structure is mechanically stable, and these results are for it with its symmetry kept."]}, "run_times": {"this_property": ["r²SCAN+rVV10 relaxation in a fixed cell, 8 runs (34 atoms, 120 k-points, spin-polarised): from 61 s (3 steps) to 2.2 min (8 steps) on 16 vCPUs (AMD EPYC), summing to 11 min.", "r²SCAN+rVV10 single point with band energies, 3 runs (34 atoms, 120 k-points, bands at 35 k-points, spin-polarised): 40 to 53 s each on 16 vCPUs (AMD EPYC), summing to 2.2 min.", "Together these used 3.7 vCPU-hours."]}}